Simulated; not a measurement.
{"material": "V₃Pt on InP(001)", "family": "metallic compounds on III–V and II–VI semiconductors", "design": {"semiconductor": "InP", "face": "(001)", "contact": "V3Pt"}, "name": "V₃Pt on InP(001)", "semiconductor": "InP", "semiconductor_face": "(001)", "contact": "V3Pt", "contact_structure": "relaxed from COD 1538794", "contact_space_group": "Pm-3n", "spin": "none, so any magnetic order is left out", "terminating_element": null, "segregated_element": null, "method": "Periodic cells of alternating semiconductor and contact, each with two interfaces and its own orientation of the contact, which takes the strain. The learned potential PET-MAD chose each cell's endings and arrangement. Our DFT code then relaxed all but the semiconductor's middle in r²SCAN (PAW, 480 eV). A barrier joins r²SCAN's Fermi level to the bulk's HSE06 band edges through the electrostatic potential in that middle, with spin–orbit coupling in the valence edge. It and the interface energy are means of the cell's two interfaces. The interface energy is against the bulk semiconductor and the strained contact, whose strain energy is the learned potential's, at the chemical potentials given, which are in the middle of any range that is left free, and against the pure element for any added atoms. That with no reservoir has each cell at the potentials that favour it least, of those that the two crystals allow. A relaxation has settled once its forces are under 0.12 eV/Å and the next step promises under 0.03 eV, or once they are under 0.35 eV/Å and two steps have gained under 0.03 eV.", "check_against_measurements": {"summary": "This method failed its comparison with measurements on such contacts. Against 47 published barriers of cleanly laid contacts on III–V crystals, nearly all pure metals and two on an antimony-covered face, it was 0.30 eV off (root mean square), and 0.19 eV too low on average. The difference between two contacts on one crystal was 0.22 eV off, which is worse than the 0.17 eV of predicting none, though the difference between two semiconductors under one metal did beat that. These compounds, the ordered alloys and interface energies are unchecked. So these values are this method's, and aren't known to be a real contact's.", "properties": {}}, "notes": ["every interface is clean and at 0 K; the search lets the outer 3 to 4 Å of each crystal mix, which for a reactive metal can take up most or all of the contact, as that may be only 11 Å thick", "the search is short and can miss the lowest arrangement, and the barriers have no image lowering or band bending", "the k-mesh is shifted to leave out the zone's centre, so states at a band's very edge aren't sampled; a negative barrier means that the Fermi level lies in the band, and its size is rough", "VASP supplied the band edges' small steps from the k-mesh to the true extrema, and the spin–orbit shift"], "caution": "Some of these results are doubtful; see the notes after them.", "electron_barrier_eV": 0.49, "hole_barrier_eV": 0.84, "hse06_band_gap_eV": 1.34, "interface_energy_J_per_m2": 0.51, "interface_energy_with_no_reservoir_J_per_m2": 1.06, "values_are": "means over the cells", "cells_without_a_result": 0, "barrier_standard_error_eV": 0.1, "barrier_standard_error_is": "from the 0.14 eV by which such a contact's cells usually scatter", "chemical_potentials_against_the_elements_eV": {"In": -0.38, "P": -0.38, "V": -0.32, "Pt": -0.97}, "cells": [{"contact_face": "(110)", "contact_strains_percent": [6.9, 0.8], "area_angstrom2": 104.6, "formula": "In48P57Pt18V73", "electron_barrier_eV": 0.49, "hole_barrier_eV": 0.85, "interface_energy_J_per_m2": 0.38, "rough_electron_barriers_at_the_semiconductors_upper_and_lower_faces_from_the_field_in_its_middle_eV": [0.37, 0.6], "k_mesh": [4, 2, 1], "largest_force_eV_per_angstrom": 0.068, "relaxation_settled": true, "thickest_mixed_layer_angstrom": 1.1, "contact_atoms": 91, "contact_atoms_over_3.6_angstrom_from_the_semiconductors": 54, "structure_from_the_learned_potential": {"lattice_angstrom": [[8.349, 0.0, 0.0], [0.0, 12.523, 0.0], [0.132, 3.014, 37.461]], "species": ["V", "V", "V", "Pt", "Pt", "Pt", "Pt", "Pt", "Pt", "V", "V", "V", "V", "V", "V", "V", "V", "V", "V", "V", "V", "V", "V", "V", "V", "V", "V", "P", "P", "P", "P", "P", "P", "P", "P", "In", "In", "In", "In", "In", "In", "P", "P", "P", "P", "P", "P", "In", "In", "In", "In", "In", "In", "P", "P", "P", "P", "P", "P", "In", "In", "In", "In", "In", "In", "P", "P", "P", "P", "P", "P", "In", "In", "In", "In", "In", "In", "P", "P", "P", "P", "P", "P", "In", "In", "In", "In", "In", "In", "P", "P", "P", "P", "P", "P", "In", "In", "In", "In", "In", "In", "P", "P", "P", "P", "P", "P", "In", "In", "In", "In", "In", "In", "P", "P", "P", "P", "P", "P", "In", "In", "In", "In", "In", "In", "V", "P", "P", "P", "P", "P", "P", "P", "V", "V", "V", "V", "V", "V", "V", "V", "V", "V", "V", "V", "V", "V", "V", "V", "V", "V", "Pt", "Pt", "Pt", "Pt", "Pt", "Pt", "V", "V", "V", "V", "V", "V", "V", "V", "V", "V", "V", "V", "V", "V", "V", "V", "V", "V", "Pt", "Pt", "Pt", "Pt", "Pt", "Pt", "V", "V", "V", "V", "V", "V", "V", "V", "V", "V", "V", "V", "V", "V", "V"], "cartesian_positions_angstrom": [[8.343, 3.652, -16.312], [2.791, 11.987, -16.285], [5.554, 7.791, -16.205], [2.071, 2.044, -15.531], [6.294, 2.115, -15.531], [7.613, 6.221, -15.428], [0.751, 10.464, -15.432], [4.851, 10.391, -15.396], [3.514, 6.293, -15.395], [4.22, 0.514, -14.823], [6.999, 8.948, -14.758], [4.142, 3.642, -14.824], [1.418, 4.639, -14.771], [1.364, 7.735, -14.756], [6.943, 12.045, -14.772], [6.967, 4.144, -13.791], [0.008, 2.081, -13.822], [1.396, 0.016, -13.792], [2.78, 10.477, -13.539], [5.583, 6.205, -13.536], [4.182, 8.342, -13.449], [2.769, 2.592, -12.988], [5.593, 1.569, -12.989], [5.547, 11.176, -12.947], [2.824, 5.496, -12.947], [0.084, 6.54, -12.818], [8.273, 10.158, -12.818], [6.609, 8.343, -12.622], [1.75, 8.35, -12.622], [3.548, 0.237, -12.622], [4.818, 3.92, -12.622], [0.772, 4.062, -12.577], [7.592, 0.102, -12.578], [4.232, 6.748, -11.576], [4.121, 9.94, -11.577], [1.656, 10.478, -10.482], [6.688, 6.207, -10.48], [2.232, 2.181, -10.356], [6.121, 1.984, -10.356], [1.668, 6.324, -10.32], [6.672, 10.361, -10.315], [2.054, 0.034, -8.917], [6.297, 4.131, -8.914], [2.029, 8.418, -8.874], [6.322, 8.27, -8.869], [2.053, 4.233, -8.804], [6.296, 12.455, -8.801], [4.149, 12.482, -7.403], [4.197, 4.214, -7.404], [4.174, 8.349, -7.479], [0.026, 12.533, -7.349], [-0.024, 4.16, -7.347], [0.001, 8.347, -7.339], [4.175, 2.086, -5.942], [4.182, 6.29, -5.919], [4.169, 10.406, -5.919], [0.001, 2.084, -5.877], [-0.004, 6.251, -5.88], [0.006, 10.442, -5.881], [6.262, 10.436, -4.428], [6.262, 2.087, -4.428], [6.262, 6.262, -4.428], [2.087, 10.436, -4.428], [2.087, 2.087, -4.428], [2.087, 6.262, -4.428], [6.262, 0.0, -2.952], [6.262, 4.174, -2.952], [6.262, 8.349, -2.952], [2.087, 0.0, -2.952], [2.087, 4.174, -2.952], [2.087, 8.349, -2.952], [0.0, 8.349, -1.476], [0.0, 12.524, -1.476], [0.0, 4.174, -1.476], [4.174, 8.349, -1.476], [4.174, 12.524, -1.476], [4.174, 4.174, -1.476], [0.0, 10.436, 0.0], [0.0, 2.087, 0.0], [0.0, 6.262, 0.0], [4.174, 10.436, 0.0], [4.174, 2.087, 0.0], [4.174, 6.262, 0.0], [2.087, 6.262, 1.476], [2.087, 10.436, 1.476], [2.087, 2.087, 1.476], [6.262, 6.262, 1.476], [6.262, 10.436, 1.476], [6.262, 2.087, 1.476], [2.087, 8.349, 2.952], [2.087, 0.0, 2.952], [2.087, 4.174, 2.952], [6.262, 8.349, 2.952], [6.262, 0.0, 2.952], [6.262, 4.174, 2.952], [4.174, 4.174, 4.428], [4.174, 8.349, 4.428], [4.174, 12.524, 4.428], [0.0, 4.174, 4.428], [0.0, 8.349, 4.428], [0.0, 0.0, 4.428], [4.144, 6.255, 5.902], [4.236, 10.454, 5.91], [4.181, 2.082, 5.944], [-0.014, 6.254, 5.898], [-0.002, 10.449, 5.902], [-0.026, 2.072, 5.917], [6.264, 2.078, 7.446], [6.235, 6.269, 7.347], [6.3, 10.481, 7.443], [2.061, 2.023, 7.385], [2.059, 6.192, 7.384], [2.114, 10.389, 7.303], [6.297, 8.333, 8.83], [2.117, 12.432, 8.827], [1.955, 4.099, 8.852], [2.122, 8.305, 8.81], [6.293, 4.209, 8.908], [6.372, 0.096, 9.112], [0.059, 8.972, 10.184], [4.193, 8.806, 10.221], [4.134, 4.198, 10.227], [4.124, 11.821, 10.299], [0.238, 11.847, 10.526], [8.312, 4.705, 10.509], [6.178, 1.076, 11.506], [2.882, 5.77, 11.771], [3.743, 2.446, 12.231], [7.873, 2.619, 12.371], [0.594, 7.591, 12.435], [5.178, 7.45, 12.435], [6.325, 11.341, 12.515], [2.299, 11.335, 12.588], [4.317, 9.875, 12.832], [1.613, 4.037, 12.804], [7.082, 5.976, 12.84], [1.548, 1.194, 12.868], [7.05, 9.006, 12.954], [4.353, 0.243, 12.956], [4.339, 5.147, 13.566], [2.918, 7.24, 13.611], [5.72, 2.927, 13.676], [0.132, 11.344, 13.78], [1.536, 9.348, 13.789], [7.067, 0.809, 13.795], [2.926, 2.457, 14.519], [0.139, 3.447, 14.525], [0.109, 6.69, 14.555], [5.655, 10.844, 14.726], [5.728, 7.758, 14.673], [2.94, 11.848, 14.773], [2.227, 5.087, 15.271], [6.414, 5.074, 15.276], [3.608, 9.229, 15.419], [7.807, 9.297, 15.459], [0.844, 0.904, 15.427], [5.011, 0.94, 15.451], [4.334, 3.535, 16.133], [7.12, 11.888, 16.284], [1.548, 7.679, 16.188], [4.292, 6.63, 16.153], [7.08, 2.516, 16.188], [1.518, 10.826, 16.278], [1.54, 3.015, 16.975], [4.312, 11.348, 17.079], [7.095, 7.164, 17.004], [2.92, 0.937, 17.093], [5.702, 9.265, 17.11], [0.145, 5.083, 16.992], [2.924, 5.599, 17.815], [5.714, 1.435, 17.912], [0.16, 9.777, 17.936], [5.708, 4.586, 17.823], [0.128, 0.412, 17.921], [2.917, 8.751, 17.9], [3.618, 3.015, 18.658], [6.396, 11.351, 18.751], [0.834, 7.17, 18.666], [7.806, 3.012, 18.662], [2.237, 11.365, 18.75], [5.008, 7.17, 18.667], [1.518, 4.584, 19.444], [4.301, 0.405, 19.544], [7.074, 8.749, 19.519], [1.552, 1.435, 19.513], [4.326, 9.783, 19.548], [7.107, 5.6, 19.446], [7.102, 0.924, 20.33], [1.524, 9.265, 20.329], [4.312, 5.09, 20.256], [0.139, 11.356, 20.375], [2.927, 7.195, 20.333], [5.7, 2.993, 20.33], [0.153, 3.524, 21.143], [2.941, 11.908, 21.252], [5.707, 7.711, 21.175]]}, "structure_relaxed_in_r2scan": {"lattice_angstrom": [[8.349, 0.0, 0.0], [0.0, 12.523, 0.0], [0.107, 3.024, 37.433]], "species": ["V", "V", "V", "Pt", "Pt", "Pt", "Pt", "Pt", "Pt", "V", "V", "V", "V", "V", "V", "V", "V", "V", "V", "V", "V", "V", "V", "V", "V", "V", "V", "P", "P", "P", "P", "P", "P", "P", "P", "In", "In", "In", "In", "In", "In", "P", "P", "P", "P", "P", "P", "In", "In", "In", "In", "In", "In", "P", "P", "P", "P", "P", "P", "In", "In", "In", "In", "In", "In", "P", "P", "P", "P", "P", "P", "In", "In", "In", "In", "In", "In", "P", "P", "P", "P", "P", "P", "In", "In", "In", "In", "In", "In", "P", "P", "P", "P", "P", "P", "In", "In", "In", "In", "In", "In", "P", "P", "P", "P", "P", "P", "In", "In", "In", "In", "In", "In", "P", "P", "P", "P", "P", "P", "In", "In", "In", "In", "In", "In", "V", "P", "P", "P", "P", "P", "P", "P", "V", "V", "V", "V", "V", "V", "V", "V", "V", "V", "V", "V", "V", "V", "V", "V", "V", "V", "Pt", "Pt", "Pt", "Pt", "Pt", "Pt", "V", "V", "V", "V", "V", "V", "V", "V", "V", "V", "V", "V", "V", "V", "V", "V", "V", "V", "Pt", "Pt", "Pt", "Pt", "Pt", "Pt", "V", "V", "V", "V", "V", "V", "V", "V", "V", "V", "V", "V", "V", "V", "V"], "cartesian_positions_angstrom": [[8.318, 3.622, -16.318], [2.787, 11.96, -16.286], [5.505, 7.768, -16.21], [2.083, 2.041, -15.494], [6.276, 2.12, -15.497], [7.616, 6.172, -15.414], [0.74, 10.514, -15.413], [4.883, 10.397, -15.405], [3.477, 6.294, -15.404], [4.216, 0.491, -14.79], [7.033, 8.89, -14.786], [4.141, 3.671, -14.796], [1.384, 4.633, -14.762], [1.327, 7.793, -14.782], [6.978, 12.056, -14.762], [6.953, 4.127, -13.744], [0.007, 2.084, -13.795], [1.406, 0.036, -13.74], [2.752, 10.484, -13.523], [5.606, 6.205, -13.518], [4.178, 8.344, -13.353], [2.752, 2.588, -12.949], [5.604, 1.581, -12.951], [5.574, 11.143, -12.982], [2.781, 5.54, -12.982], [0.08, 6.581, -12.79], [8.276, 10.115, -12.788], [6.588, 8.387, -12.641], [1.765, 8.31, -12.639], [3.564, 0.234, -12.598], [4.794, 3.933, -12.603], [0.76, 4.078, -12.582], [7.596, 0.09, -12.581], [4.231, 6.714, -11.567], [4.123, 9.976, -11.566], [1.639, 10.481, -10.491], [6.715, 6.213, -10.491], [2.23, 2.155, -10.333], [6.123, 2.016, -10.334], [1.677, 6.314, -10.314], [6.676, 10.381, -10.313], [2.055, 0.006, -8.925], [6.296, 4.166, -8.926], [2.035, 8.422, -8.887], [6.316, 8.273, -8.887], [2.053, 4.23, -8.817], [6.296, 12.464, -8.817], [4.155, 12.481, -7.405], [4.195, 4.215, -7.405], [4.176, 8.348, -7.478], [0.024, 12.539, -7.353], [-0.023, 4.156, -7.353], [0.001, 8.347, -7.35], [4.175, 2.086, -5.941], [4.178, 6.291, -5.92], [4.171, 10.404, -5.92], [0.0, 2.086, -5.878], [-0.004, 6.254, -5.886], [0.004, 10.441, -5.886], [6.262, 10.436, -4.428], [6.262, 2.087, -4.428], [6.262, 6.262, -4.428], [2.087, 10.436, -4.428], [2.087, 2.087, -4.428], [2.087, 6.262, -4.428], [6.262, 0.0, -2.952], [6.262, 4.174, -2.952], [6.262, 8.349, -2.952], [2.087, 0.0, -2.952], [2.087, 4.174, -2.952], [2.087, 8.349, -2.952], [0.0, 8.349, -1.476], [0.0, 12.524, -1.476], [0.0, 4.174, -1.476], [4.174, 8.349, -1.476], [4.174, 12.524, -1.476], [4.174, 4.174, -1.476], [0.0, 10.436, 0.0], [0.0, 2.087, 0.0], [0.0, 6.262, 0.0], [4.174, 10.436, 0.0], [4.174, 2.087, 0.0], [4.174, 6.262, 0.0], [2.087, 6.262, 1.476], [2.087, 10.436, 1.476], [2.087, 2.087, 1.476], [6.262, 6.262, 1.476], [6.262, 10.436, 1.476], [6.262, 2.087, 1.476], [2.087, 8.349, 2.952], [2.087, 0.0, 2.952], [2.087, 4.174, 2.952], [6.262, 8.349, 2.952], [6.262, 0.0, 2.952], [6.262, 4.174, 2.952], [4.174, 4.174, 4.428], [4.174, 8.349, 4.428], [4.174, 12.524, 4.428], [0.0, 4.174, 4.428], [0.0, 8.349, 4.428], [0.0, 0.0, 4.428], [4.166, 6.253, 5.898], [4.284, 10.442, 5.898], [4.192, 2.083, 5.932], [0.009, 6.252, 5.909], [0.047, 10.437, 5.891], [-0.014, 2.075, 5.929], [6.267, 2.073, 7.452], [6.252, 6.265, 7.355], [6.361, 10.444, 7.431], [2.084, 2.045, 7.393], [2.097, 6.172, 7.394], [2.172, 10.364, 7.304], [6.322, 8.318, 8.856], [2.205, 12.427, 8.806], [2.066, 4.094, 8.898], [2.165, 8.289, 8.823], [6.298, 4.21, 8.919], [6.436, 0.028, 9.04], [0.104, 8.996, 10.159], [4.227, 8.876, 10.234], [4.218, 4.285, 10.386], [4.208, 12.004, 10.321], [0.337, 11.833, 10.46], [8.36, 4.661, 10.426], [6.565, 0.855, 11.487], [2.764, 5.869, 11.77], [3.498, 2.563, 12.332], [7.838, 2.651, 12.373], [0.574, 7.633, 12.464], [5.176, 7.436, 12.441], [6.299, 11.304, 12.53], [2.306, 11.366, 12.588], [4.295, 9.892, 12.827], [1.523, 4.135, 12.826], [7.088, 5.918, 12.882], [1.431, 1.174, 12.88], [7.027, 9.01, 12.996], [4.35, 0.323, 12.95], [4.276, 5.156, 13.521], [2.905, 7.296, 13.604], [5.65, 2.906, 13.62], [0.098, 11.411, 13.7], [1.522, 9.393, 13.796], [7.009, 0.84, 13.864], [2.864, 2.493, 14.603], [0.054, 3.477, 14.542], [0.108, 6.647, 14.561], [5.617, 10.884, 14.73], [5.675, 7.773, 14.674], [2.921, 11.865, 14.772], [2.195, 5.102, 15.303], [6.355, 5.071, 15.281], [3.575, 9.247, 15.426], [7.76, 9.328, 15.451], [0.822, 0.906, 15.459], [4.948, 0.977, 15.462], [4.295, 3.554, 16.136], [7.102, 11.888, 16.28], [1.504, 7.71, 16.189], [4.246, 6.608, 16.168], [7.043, 2.528, 16.214], [1.461, 10.84, 16.284], [1.513, 3.021, 16.971], [4.282, 11.369, 17.056], [7.057, 7.192, 16.967], [2.88, 0.96, 17.106], [5.668, 9.256, 17.095], [0.111, 5.098, 16.991], [2.888, 5.605, 17.837], [5.675, 1.436, 17.91], [0.108, 9.787, 17.937], [5.671, 4.612, 17.822], [0.104, 0.422, 17.933], [2.887, 8.778, 17.883], [3.593, 3.025, 18.665], [6.366, 11.363, 18.739], [0.798, 7.177, 18.663], [7.769, 3.041, 18.668], [2.197, 11.363, 18.741], [4.97, 7.19, 18.659], [1.515, 4.606, 19.452], [4.273, 0.413, 19.521], [7.074, 8.779, 19.513], [1.495, 1.429, 19.513], [4.293, 9.796, 19.519], [7.049, 5.616, 19.45], [7.061, 0.935, 20.335], [1.508, 9.276, 20.334], [4.286, 5.104, 20.274], [0.112, 11.368, 20.405], [2.904, 7.188, 20.345], [5.666, 3.025, 20.346], [0.144, 3.559, 21.117], [2.961, 11.944, 21.225], [5.677, 7.755, 21.146]]}}, {"contact_face": "(100)", "contact_strains_percent": [-2.4, -2.4], "area_angstrom2": 87.1, "formula": "In41P47Pt25V80", "electron_barrier_eV": 0.5, "hole_barrier_eV": 0.84, "interface_energy_J_per_m2": 0.64, "rough_electron_barriers_at_the_semiconductors_upper_and_lower_faces_from_the_field_in_its_middle_eV": [0.55, 0.45], "k_mesh": [4, 4, 1], "largest_force_eV_per_angstrom": 0.11, "relaxation_settled": true, "thickest_mixed_layer_angstrom": 1.3, "contact_atoms": 105, "contact_atoms_over_3.6_angstrom_from_the_semiconductors": 68, "structure_from_the_learned_potential": {"lattice_angstrom": [[4.174, 8.349, 0.0], [-8.349, 4.174, 0.0], [-1.14, 0.167, 41.664]], "species": ["Pt", "Pt", "V", "V", "V", "Pt", "V", "V", "Pt", "V", "V", "V", "V", "V", "V", "V", "P", "P", "V", "P", "P", "V", "V", "V", "Pt", "Pt", "In", "P", "P", "In", "In", "In", "In", "In", "P", "P", "P", "P", "P", "In", "In", "In", "In", "In", "P", "P", "P", "P", "P", "In", "In", "In", "In", "In", "P", "P", "P", "P", "P", "In", "In", "In", "In", "In", "P", "P", "P", "P", "P", "In", "In", "In", "In", "In", "P", "P", "P", "P", "P", "In", "In", "In", "In", "In", "P", "P", "P", "P", "P", "In", "In", "In", "In", "In", "P", "P", "P", "P", "P", "In", "In", "In", "In", "In", "P", "P", "P", "P", "P", "V", "V", "V", "V", "Pt", "V", "Pt", "V", "V", "V", "Pt", "V", "V", "V", "V", "P", "V", "V", "V", "V", "V", "V", "V", "V", "V", "V", "V", "V", "Pt", "Pt", "Pt", "Pt", "V", "V", "V", "V", "V", "V", "V", "V", "V", "V", "V", "V", "Pt", "Pt", "Pt", "Pt", "V", "V", "V", "V", "V", "V", "V", "V", "V", "V", "V", "V", "Pt", "Pt", "Pt", "Pt", "V", "V", "V", "V", "V", "V", "V", "V", "V", "V", "V", "V", "Pt", "Pt", "Pt", "Pt", "V", "V", "V", "V"], "cartesian_positions_angstrom": [[-2.899, 7.735, -15.368], [-0.861, 1.446, -15.268], [-6.625, 5.636, -15.235], [0.692, 9.86, -15.193], [-4.482, 9.836, -15.159], [1.233, 5.596, -15.139], [-0.31, 7.743, -15.146], [-5.539, 7.72, -15.148], [-5.039, 3.599, -15.11], [-1.365, 5.606, -15.116], [-2.431, 3.614, -15.048], [-3.511, 11.827, -15.062], [0.197, 3.479, -13.952], [2.132, 7.686, -13.953], [-1.838, 9.802, -13.822], [-4.064, 5.831, -13.791], [-3.824, 8.345, -13.221], [-6.228, 6.628, -13.139], [-1.678, 7.344, -13.056], [0.233, 8.885, -13.02], [-0.134, 0.376, -12.973], [-1.9, 1.922, -12.912], [-6.18, 4.282, -12.795], [-4.046, 2.962, -12.713], [-1.876, 4.74, -12.655], [-4.055, 10.604, -12.526], [0.671, 5.788, -12.354], [-0.378, 3.126, -11.631], [-4.129, 5.001, -11.554], [-2.04, 10.516, -10.634], [2.667, 6.328, -10.395], [-6.497, 6.238, -10.309], [-2.027, 6.139, -10.25], [-2.642, 2.208, -10.238], [-2.068, 8.4, -9.035], [-6.178, 8.395, -8.925], [2.086, 8.361, -8.912], [-6.337, 4.104, -8.839], [-2.103, 4.165, -8.659], [-0.008, 8.315, -7.447], [-4.258, 4.198, -7.318], [-4.118, 8.343, -7.427], [-0.055, 0.009, -7.361], [0.085, 4.17, -7.369], [-4.187, 2.049, -5.925], [-4.175, 6.298, -5.892], [-4.176, 10.42, -5.918], [0.015, 2.087, -5.892], [0.005, 6.268, -5.915], [2.087, 6.262, -4.428], [-2.087, 2.087, -4.428], [-2.087, 6.262, -4.428], [-2.087, 10.436, -4.428], [-6.262, 6.262, -4.428], [2.087, 8.349, -2.952], [-2.087, 4.174, -2.952], [-2.087, 8.349, -2.952], [-6.262, 4.174, -2.952], [2.087, 4.174, -2.952], [-4.174, 8.349, -1.476], [0.0, 0.0, -1.476], [0.0, 4.174, -1.476], [0.0, 8.349, -1.476], [-4.174, 4.174, -1.476], [-4.174, 10.436, 0.0], [0.0, 2.087, 0.0], [0.0, 6.262, 0.0], [-4.174, 2.087, 0.0], [-4.174, 6.262, 0.0], [-2.087, 6.262, 1.476], [-2.087, 10.436, 1.476], [-6.262, 6.262, 1.476], [2.087, 6.262, 1.476], [-2.087, 2.087, 1.476], [-2.087, 8.349, 2.952], [-6.262, 4.174, 2.952], [2.087, 4.174, 2.952], [2.087, 8.349, 2.952], [-2.087, 4.174, 2.952], [0.0, 4.174, 4.428], [0.0, 8.349, 4.428], [-4.174, 4.174, 4.428], [-4.174, 8.349, 4.428], [0.0, 0.0, 4.428], [-0.047, 6.253, 5.875], [-4.133, 2.091, 5.877], [-4.17, 6.267, 5.917], [-4.153, 10.424, 5.941], [-0.028, 2.097, 5.918], [-6.278, 6.248, 7.372], [2.023, 6.25, 7.332], [-2.108, 2.1, 7.433], [-2.086, 6.249, 7.418], [-1.994, 10.458, 7.381], [2.017, 8.314, 8.825], [-6.163, 4.203, 8.872], [2.035, 4.16, 8.862], [-1.977, 8.351, 8.889], [-2.135, 4.193, 8.957], [-4.16, 11.87, 10.047], [-4.146, 9.022, 10.068], [-0.008, 3.906, 10.425], [0.032, 8.299, 10.554], [-4.158, 4.741, 10.562], [0.124, 5.872, 12.308], [-2.07, 1.815, 12.318], [-4.1, 7.82, 12.331], [-5.986, 3.59, 12.352], [3.571, 8.14, 12.526], [1.15, 7.967, 13.051], [-5.088, 5.722, 13.061], [-3.026, 9.978, 13.071], [-0.838, 3.715, 13.104], [-0.936, 8.937, 14.333], [-7.156, 4.333, 14.311], [-3.011, 4.762, 14.326], [-0.923, 6.321, 14.375], [-3.022, 7.386, 14.369], [1.098, 5.218, 14.392], [3.206, 6.76, 14.369], [-0.898, 1.262, 14.392], [-3.023, 2.167, 14.42], [-5.165, 8.297, 14.394], [-5.109, 3.173, 14.442], [1.152, 2.676, 14.419], [-5.194, 5.831, 15.502], [-3.04, 9.974, 15.505], [1.153, 7.903, 15.538], [-0.853, 3.683, 15.537], [2.715, 5.818, 16.805], [-1.459, 7.906, 16.783], [0.631, 1.639, 16.688], [-3.542, 3.742, 16.792], [1.654, 3.695, 16.711], [-2.519, 5.783, 16.766], [3.734, 7.862, 16.727], [-0.43, 9.966, 16.807], [0.099, 5.81, 16.791], [-4.071, 7.885, 16.781], [-1.991, 1.63, 16.803], [-6.176, 3.712, 16.779], [-0.942, 3.716, 17.99], [-5.127, 5.8, 17.97], [1.14, 7.889, 17.98], [-3.038, 9.975, 17.965], [1.128, 5.284, 19.209], [-3.044, 7.372, 19.2], [-0.955, 1.112, 19.201], [-5.14, 3.204, 19.206], [-0.934, 6.318, 19.216], [-5.112, 8.402, 19.197], [-3.024, 2.146, 19.215], [-7.2, 4.234, 19.2], [1.141, 2.671, 19.176], [-3.034, 4.764, 19.212], [3.231, 6.853, 19.205], [-0.949, 8.936, 19.211], [-0.945, 3.716, 20.422], [-5.127, 5.802, 20.422], [1.138, 7.888, 20.421], [-3.035, 9.981, 20.425], [2.709, 5.827, 21.636], [-1.46, 7.906, 21.634], [0.626, 1.649, 21.624], [-3.551, 3.735, 21.645], [1.651, 3.708, 21.614], [-2.518, 5.788, 21.649], [3.745, 7.884, 21.634], [-0.433, 9.97, 21.642], [0.096, 5.805, 21.647], [-4.077, 7.892, 21.613], [-1.996, 1.631, 21.63], [-6.167, 3.72, 21.642], [-0.955, 3.713, 22.865], [-5.122, 5.802, 22.86], [1.141, 7.89, 22.87], [-3.035, 9.985, 22.862], [1.118, 5.289, 24.083], [-3.033, 7.372, 24.028], [-0.951, 1.095, 24.017], [-5.138, 3.213, 24.084], [-0.926, 6.313, 24.082], [-5.125, 8.416, 23.997], [-3.026, 2.147, 24.077], [-7.198, 4.234, 24.08], [1.146, 2.682, 24.059], [-3.043, 4.765, 24.102], [3.23, 6.85, 24.084], [-0.951, 8.936, 24.065], [-0.964, 3.697, 25.268], [-5.141, 5.788, 25.317], [1.124, 7.88, 25.296], [-3.002, 10.041, 25.301]]}, "structure_relaxed_in_r2scan": {"lattice_angstrom": [[4.174, 8.349, 0.0], [-8.349, 4.174, 0.0], [-1.14, 0.111, 41.663]], "species": ["Pt", "Pt", "V", "V", "V", "Pt", "V", "V", "Pt", "V", "V", "V", "V", "V", "V", "V", "P", "P", "V", "P", "P", "V", "V", "V", "Pt", "Pt", "In", "P", "P", "In", "In", "In", "In", "In", "P", "P", "P", "P", "P", "In", "In", "In", "In", "In", "P", "P", "P", "P", "P", "In", "In", "In", "In", "In", "P", "P", "P", "P", "P", "In", "In", "In", "In", "In", "P", "P", "P", "P", "P", "In", "In", "In", "In", "In", "P", "P", "P", "P", "P", "In", "In", "In", "In", "In", "P", "P", "P", "P", "P", "In", "In", "In", "In", "In", "P", "P", "P", "P", "P", "In", "In", "In", "In", "In", "P", "P", "P", "P", "P", "V", "V", "V", "V", "Pt", "V", "Pt", "V", "V", "V", "Pt", "V", "V", "V", "V", "P", "V", "V", "V", "V", "V", "V", "V", "V", "V", "V", "V", "V", "Pt", "Pt", "Pt", "Pt", "V", "V", "V", "V", "V", "V", "V", "V", "V", "V", "V", "V", "Pt", "Pt", "Pt", "Pt", "V", "V", "V", "V", "V", "V", "V", "V", "V", "V", "V", "V", "Pt", "Pt", "Pt", "Pt", "V", "V", "V", "V", "V", "V", "V", "V", "V", "V", "V", "V", "Pt", "Pt", "Pt", "Pt", "V", "V", "V", "V"], "cartesian_positions_angstrom": [[-2.883, 7.814, -15.357], [-0.859, 1.52, -15.282], [-6.623, 5.675, -15.229], [0.703, 9.91, -15.177], [-4.49, 9.878, -15.174], [1.248, 5.646, -15.224], [-0.308, 7.782, -15.182], [-5.531, 7.751, -15.154], [-5.025, 3.653, -15.095], [-1.347, 5.672, -15.136], [-2.44, 3.672, -15.069], [-3.53, 11.902, -15.018], [0.196, 3.502, -13.981], [2.149, 7.742, -14.031], [-1.841, 9.86, -13.721], [-4.016, 5.906, -13.789], [-3.757, 8.337, -13.175], [-6.247, 6.668, -13.121], [-1.631, 7.373, -13.007], [0.251, 8.887, -13.02], [-0.168, 0.372, -12.903], [-1.92, 1.947, -12.929], [-6.22, 4.303, -12.818], [-4.078, 2.956, -12.696], [-1.835, 4.77, -12.667], [-4.102, 10.585, -12.525], [0.783, 5.79, -12.449], [-0.394, 3.082, -11.642], [-4.162, 5.0, -11.566], [-2.02, 10.516, -10.655], [2.682, 6.316, -10.347], [-6.436, 6.175, -10.322], [-2.025, 6.13, -10.25], [-2.637, 2.197, -10.237], [-2.074, 8.402, -9.052], [-6.186, 8.348, -8.945], [2.074, 8.366, -8.91], [-6.347, 4.079, -8.829], [-2.109, 4.157, -8.658], [-0.026, 8.303, -7.451], [-4.268, 4.19, -7.308], [-4.118, 8.334, -7.44], [-0.064, -0.001, -7.354], [0.091, 4.156, -7.373], [-4.188, 2.039, -5.92], [-4.176, 6.296, -5.892], [-4.181, 10.408, -5.916], [0.013, 2.082, -5.89], [0.002, 6.257, -5.918], [2.087, 6.262, -4.428], [-2.087, 2.087, -4.428], [-2.087, 6.262, -4.428], [-2.087, 10.436, -4.428], [-6.262, 6.262, -4.428], [2.087, 8.349, -2.952], [-2.087, 4.174, -2.952], [-2.087, 8.349, -2.952], [-6.262, 4.174, -2.952], [2.087, 4.174, -2.952], [-4.174, 8.349, -1.476], [0.0, 0.0, -1.476], [0.0, 4.174, -1.476], [0.0, 8.349, -1.476], [-4.174, 4.174, -1.476], [-4.174, 10.436, 0.0], [0.0, 2.087, 0.0], [0.0, 6.262, 0.0], [-4.174, 2.087, 0.0], [-4.174, 6.262, 0.0], [-2.087, 6.262, 1.476], [-2.087, 10.436, 1.476], [-6.262, 6.262, 1.476], [2.087, 6.262, 1.476], [-2.087, 2.087, 1.476], [-2.087, 8.349, 2.952], [-6.262, 4.174, 2.952], [2.087, 4.174, 2.952], [2.087, 8.349, 2.952], [-2.087, 4.174, 2.952], [0.0, 4.174, 4.428], [0.0, 8.349, 4.428], [-4.174, 4.174, 4.428], [-4.174, 8.349, 4.428], [0.0, 0.0, 4.428], [-0.058, 6.252, 5.882], [-4.137, 2.092, 5.879], [-4.172, 6.267, 5.917], [-4.157, 10.427, 5.94], [-0.041, 2.102, 5.915], [-6.289, 6.28, 7.356], [2.015, 6.246, 7.336], [-2.117, 2.118, 7.44], [-2.095, 6.242, 7.435], [-1.996, 10.442, 7.386], [2.022, 8.321, 8.82], [-6.193, 4.222, 8.842], [2.04, 4.173, 8.881], [-1.981, 8.345, 8.909], [-2.158, 4.193, 8.991], [-4.162, 11.877, 10.036], [-4.143, 9.05, 10.098], [-0.011, 3.917, 10.42], [0.054, 8.254, 10.513], [-4.236, 4.756, 10.509], [0.086, 5.881, 12.269], [-2.047, 1.763, 12.301], [-4.084, 7.789, 12.329], [-5.953, 3.531, 12.34], [3.504, 8.235, 12.479], [1.079, 7.96, 13.082], [-5.053, 5.699, 13.095], [-2.993, 9.906, 13.136], [-0.848, 3.724, 13.116], [-0.94, 8.928, 14.391], [-7.124, 4.344, 14.288], [-2.996, 4.74, 14.394], [-0.922, 6.338, 14.399], [-3.0, 7.352, 14.394], [1.099, 5.218, 14.349], [3.225, 6.79, 14.341], [-0.878, 1.295, 14.393], [-3.027, 2.146, 14.44], [-5.146, 8.284, 14.383], [-5.086, 3.158, 14.466], [1.172, 2.684, 14.366], [-5.2, 5.833, 15.513], [-3.045, 9.982, 15.496], [1.164, 7.889, 15.55], [-0.835, 3.685, 15.555], [2.726, 5.82, 16.769], [-1.455, 7.897, 16.772], [0.638, 1.639, 16.65], [-3.536, 3.732, 16.787], [1.666, 3.71, 16.67], [-2.51, 5.796, 16.764], [3.749, 7.872, 16.705], [-0.418, 9.963, 16.793], [0.113, 5.81, 16.788], [-4.063, 7.893, 16.782], [-1.989, 1.625, 16.811], [-6.168, 3.708, 16.787], [-0.924, 3.712, 17.996], [-5.13, 5.811, 17.98], [1.155, 7.886, 17.985], [-3.03, 9.978, 17.977], [1.134, 5.29, 19.202], [-3.038, 7.376, 19.198], [-0.946, 1.114, 19.205], [-5.134, 3.206, 19.209], [-0.928, 6.321, 19.203], [-5.101, 8.406, 19.193], [-3.015, 2.147, 19.214], [-7.19, 4.235, 19.206], [1.147, 2.673, 19.172], [-3.03, 4.765, 19.197], [3.238, 6.854, 19.186], [-0.94, 8.935, 19.201], [-0.945, 3.72, 20.404], [-5.112, 5.803, 20.403], [1.147, 7.894, 20.405], [-3.028, 9.983, 20.418], [2.726, 5.828, 21.628], [-1.456, 7.908, 21.63], [0.636, 1.65, 21.618], [-3.542, 3.737, 21.649], [1.66, 3.701, 21.604], [-2.515, 5.787, 21.646], [3.752, 7.882, 21.631], [-0.43, 9.969, 21.634], [0.108, 5.805, 21.631], [-4.073, 7.894, 21.612], [-1.982, 1.634, 21.619], [-6.16, 3.725, 21.649], [-0.952, 3.717, 22.84], [-5.107, 5.808, 22.849], [1.144, 7.903, 22.836], [-3.034, 9.987, 22.835], [1.134, 5.292, 24.05], [-3.034, 7.372, 24.027], [-0.943, 1.099, 24.02], [-5.129, 3.21, 24.086], [-0.918, 6.31, 24.064], [-5.122, 8.42, 24.01], [-3.023, 2.145, 24.051], [-7.195, 4.24, 24.091], [1.155, 2.687, 24.05], [-3.034, 4.761, 24.094], [3.236, 6.851, 24.092], [-0.953, 8.939, 24.043], [-0.954, 3.69, 25.243], [-5.129, 5.799, 25.341], [1.13, 7.895, 25.245], [-2.987, 10.064, 25.304]]}}], "notes_on_the_results": {"notes": ["in cells 1 and 2 the two interfaces together are rich in the semiconductor's anions, as the search could choose among a face's endings and add atoms; a real contact with fewer to draw on could have another barrier", "the search could add or remove atoms at the chemical potentials given, as if from a reservoir, and the interface energy includes what that gained; had the two crystals been their only source, with pure elements left over, the same cells would give 1.06 J/m², or less if those elements reacted in turn"]}, "run_times": ["structure search with the learned potential PET-MAD, 2 runs (193 to 196 atoms): 1,328 to 1,339 s each on 16 vCPUs (AMD EPYC).", "r²SCAN relaxation in our DFT code, 2 runs (193 to 196 atoms): 532 to 574 s each on 16 vCPUs (Intel Xeon).", "r²SCAN single point in our DFT code (196 atoms): 486 s on 60 vCPUs (Intel Xeon).", "r²SCAN single point in our DFT code (193 atoms): 214 s on 60 vCPUs (AMD EPYC)."]}